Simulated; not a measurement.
{"formula": "LuAl(BO3)2", "space_group": "R-3", "property": "effective masses", "method": {"name": "r²SCAN without spin–orbit coupling or phonons, as the bare bands' conductivity masses, averaged over each edge's carriers at 300 K", "program": "The DFT code and BoltzTraP2 26.3.1", "known_error": "We have no test on bands as narrow as its holes', whose masses depend strongly on the functional, and whose real carriers often hop as small polarons, while in our tests the electrons' masses of 12 semiconductors were 8% off HSE06's."}, "notes": ["A carrier's mass is the harmonic mean over directions.", "The distance to the next band is the least at one k-point, among the states within 0.1 eV of the edge.", "r²SCAN puts lutetium's filled 4f level too high, so it may form the valence top here or mix into it, where a real crystal's doesn't.", "Coordinates of k are in the reciprocal axes of the conventional cell.", "The remaining notes are on the crystal's structure and ground state.", "The gap in r²SCAN is typically 20 to 30% too narrow, by our tests."], "caution": "Some of these results are doubtful; see the notes after them.", "structure": {"cell": {"a": 4.672, "c": 15.041}, "sites": [["Lu", "3a", 0, 0, 0], ["Al", "3b", 0, 0, 0.5], ["B", "6c", 0, 0, 0.239], ["O", "18f", 0.0227, 0.3917, 0.9085]], "relaxed_in": "r²SCAN", "starting_structure": "a calculated one, made by putting other elements into a structure from the Materials Project or the Crystallography Open Database and relaxing it with the learned potential PET-OMat"}, "values": {"electron_mass_mₑ": 1.5, "electron_masses_by_direction_mₑ": {"in the ab plane": 1.4, "along c": 1.6}, "electron_density_of_states_mass_mₑ": 3.0, "effective_density_of_conduction_states_at_300_K_per_cm3": 1.3e+20, "conduction_bottom_at": "zone-boundary point k = (0, 0.5, 1)", "distance_to_the_next_conduction_band_eV": 0.71, "hole_mass_mₑ": 3.3, "hole_masses_by_direction_mₑ": {"in the ab plane": 2.3, "along c": 20}, "hole_density_of_states_mass_mₑ": 15, "effective_density_of_valence_states_at_300_K_per_cm3": 1.5e+21, "valence_top_at": "near k = (0.53, −0.11, 0.78)", "distance_to_the_next_valence_band_eV": 0.0}, "ground_state": {"method": "r²SCAN", "program": "dft", "energy_above_hull_meV_per_atom": 10, "magnetic_order": "none"}, "notes_on_the_results": {"notes": ["HSE06 puts the valence top at Γ, so the holes' masses may differ from these."]}, "run_times": {"this_property": ["r²SCAN single point with band energies, 2 runs (10 atoms, 100 k-points): 6 s (bands at 1 k-point) and 20 s (bands at 114 k-points) on 4 vCPUs (Intel Xeon).", "r²SCAN single point with band energies, 4 runs (10 atoms, 100 k-points): from 9 s (bands at 261 k-points) to 17 s (bands at 320 k-points) on 16 vCPUs (Intel Xeon), summing to 51 s.", "BoltzTraP2, band interpolation and Boltzmann transport (10 atoms, 4 bands, 625 irreducible k-points): 13 s on 4 vCPUs (AMD EPYC).", "Together these used 16 vCPU-minutes."]}}